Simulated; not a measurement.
{"formula": "Ca2BiHfO6", "space_group": "R3", "property": "Bader charges", "method": {"name": "r²SCAN, with Bader's analysis of the density", "program": "our DFT code", "known_error": "In our tests on over 100 crystals, our DFT code's and VASP's mean charges of an element differed by 0.01 e in the median, and by about 0.3 e at most, in perchlorates, where our DFT code's match a calculation with all the electrons."}, "notes": ["A Bader charge is not an oxidation state: in a salt it's usually smaller, and in an alloy it also counts how the atoms share the space.", "Our own script averages the atoms' charges, and gives any maximum of the density on a bond between two like atoms of a non-metal or metalloid to those atoms.", "The values leave out spin–orbit coupling.", "The remaining notes are on the crystal's structure and ground state.", "r²SCAN can choose the wrong magnetic order, or give one to a crystal that really has none."], "caution": "The crystal's structure or ground state is in some doubt; see the notes after the results.", "values": {"mean_charges_e": {"Ca": 1.6, "Bi": 2.17, "Hf": 2.67, "O": -1.34}, "mean_basin_volumes_Å3": {"Ca": 12.1, "Bi": 15.8, "Hf": 10.2, "O": 14.9}}, "structure": {"cell": {"a": 5.738, "c": 14.712}, "sites": [["Ca", "3a", 0, 0, 0], ["Ca", "3a", 0, 0, 0.4976], ["Bi", "3a", 0, 0, 0.2207], ["Hf", "3a", 0, 0, 0.7184], ["O", "9b", 0.0599, 0.7201, 0.7837], ["O", "9b", 0.0696, 0.3705, 0.2885]], "relaxed_in": "r²SCAN", "starting_structure": "a calculated one from the Alexandria database"}, "ground_state": {"method": "r²SCAN", "program": "our DFT code", "energy_above_hull_meV_per_atom": 74, "magnetic_order": "antiferromagnetic"}, "notes_on_the_results": {"notes": ["The remaining notes are on the crystal's structure and ground state.", "In r²SCAN, a gap as narrow as this crystal's is often half the real one, or less.", "By the formula's charges, its Bi has a partly filled s shell, so in the real crystal those ions may split into two valences, and have no moments. In our tests the lowest forms of BaBiO₃, SrBiO₃ and BiO₂ had two Bi sites and no moments."]}, "run_times": {"this_property": ["Our DFT code, r²SCAN single point with Bader charges (20 atoms, 392 k-points, spin-polarised): 3.8 min on 16 vCPUs (AMD EPYC)."]}}